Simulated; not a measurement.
{"formula": "BaCuIn", "space_group": "Pnma", "property": "orbital make-up of the electronic states", "method": {"name": "r²SCAN, with Löwdin's projections of the states", "program": "our DFT code", "known_error": "In our tests on 61 crystals, our DFT code and VASP agreed within 0.05 eV on a centre and 1 point on a share nine times in ten, but another choice of orbitals often changes a share by 10 to 60% of itself, and typically moves a centre by 0.1 eV, or by 0.3 for an early metal's d and 0.7 for a metal's p."}, "notes": ["Our DFT code projects the states on free atoms' orbitals, made orthogonal by Löwdin's method, and our own script averages over energy, so counts and shares are approximate.", "A shell's centre is the mean energy of the middle 80% of its filled states, over all its element's atoms, and its marks are the means around their 10% and 90% points. Its count includes its share of the bonds, so a formally empty shell has one too.", "Energies are from the Fermi level, and states are counted down to −12 eV, or −17 for Ba 5p, In 5s and In 5p. A shell may have gaps between its marks, so its centre is a mean and needn't be a level. Weight in a distant band can pull a mark far out, and the centre too.", "Densities of states are of both spins, and are converged to about 5%, except beside narrow peaks and in dips. Those at the Fermi level are averaged over about 0.1 eV, so beside a steep edge they take in its tail.", "The rest of the states lies in shells that aren't named, such as most elements' outer s, or in no orbital, as between the atoms. Most metals' empty p shells aren't projected on, so their neighbours' counts and shares take in part of that weight.", "The empty d shell of Ba is projected on for the shares, and not for the counts.", "The d shell of Ba is wide enough to take in part of the neighbours' states, so its weight at the Fermi level can be too high.", "These states are calculated without spin–orbit coupling, which would split Ba 5p and In 5p."], "values": {"filled_shells": {"Ba 5p": {"electrons_per_atom": 5.9, "centre_eV": -14.1, "lower_mark_eV": -14.6, "upper_mark_eV": -13.6}, "Cu 3d": {"electrons_per_atom": 9.8, "centre_eV": -2.99, "lower_mark_eV": -3.3, "upper_mark_eV": -2.7}, "In 5s": {"electrons_per_atom": 1.5, "centre_eV": -5.44, "lower_mark_eV": -7.1, "upper_mark_eV": -2.0}, "In 5p": {"electrons_per_atom": 2.8, "centre_eV": -2.01, "lower_mark_eV": -6.1, "upper_mark_eV": -0.5}}, "states_at_the_fermi_level_per_eV_per_atom": 0.19, "mean_states_per_eV_per_atom_in_ranges_from_the_fermi_level": {"−1.5 to 0 eV": 0.48, "−0.3 to 0 eV": 0.16, "0 to 0.3 eV": 0.31, "0 to 1.5 eV": 0.61}, "shares_at_the_fermi_level_percent": {"Ba 5d": 43, "In 5p": 34, "Cu 3d": 5, "In 5s": 3, "the rest": 15}, "states_at_the_fermi_level_per_eV_per_atom_of_its_element": {"Ba 5d": 0.25, "Cu 3d": 0.028, "In 5s": 0.019, "In 5p": 0.2}}, "structure": {"cell": {"a": 7.82, "b": 4.923, "c": 8.376}, "sites": [["Ba", "4c", 0.0476, 0.25, 0.1629], ["Cu", "4c", 0.3003, 0.25, 0.8674], ["In", "4c", 0.1349, 0.25, 0.5638]], "relaxed_in": "r²SCAN", "starting_structure": "a calculated one from the Alexandria database"}, "ground_state": {"method": "r²SCAN", "program": "our DFT code", "energy_above_hull_meV_per_atom": 110, "magnetic_order": "none"}, "notes_on_the_results": {"notes": ["Within 1.5 eV of the Fermi level the density of states, per eV and atom and averaged over about 0.1 eV, is highest (0.91) at −0.80 eV. It stays above half of that from −1.23 to −0.48 eV. Within 1.5 eV of the Fermi level it is lowest (0.15) at −0.15 eV."]}, "run_times": {"this_property": ["Our DFT code, r²SCAN single point with density of states, 2 runs (12 atoms, 175 k-points, 936-point k-mesh for the density of states): 59 to 72 s each on 16 vCPUs (Intel Xeon).", "Of these, the runs added for the analysis of the shells (methods run: r²SCAN) used 16 vCPU-minutes.", "Of these, the runs added for the analysis of the Fermi level (methods run: r²SCAN) used 19 vCPU-minutes.", "A calculation may also rest on runs that weren't added for it."]}}